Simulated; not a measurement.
{"formula": "RbKGeS3", "space_group": "C2/m", "property": "Bader charges", "method": {"name": "r²SCAN+rVV10, with Bader's analysis of the density", "program": "our DFT code", "known_error": "In our tests on over 100 crystals, our DFT code's and VASP's mean charges of an element differed by 0.01 e in the median, and by about 0.3 e at most, in perchlorates, where our DFT code's match a calculation with all the electrons."}, "notes": ["Sites are numbered by element in the order of the structure's list, and are given only where an element's atoms differ by 0.05 e or more.", "A Bader charge is not an oxidation state: in a salt it's usually smaller, and in an alloy it also counts how the atoms share the space.", "Our own script averages the atoms' charges, and gives any maximum of the density on a bond between two like atoms of a non-metal or metalloid to those atoms.", "The remaining notes are on the crystal's structure and ground state.", "The gap in r²SCAN+rVV10 is typically 20 to 30% too narrow, by our tests."], "structure": {"cell": {"a": 13.224, "b": 6.764, "c": 9.521, "beta": 126.28}, "sites": [["Rb", "4i", 0.1937, 0, 0.8167], ["K", "4i", 0.4177, 0, 0.636], ["Ge", "4i", 0.124, 0, 0.1902], ["S", "4g", 0, 0.2485, 0], ["S", "4i", 0.1192, 0, 0.4124], ["S", "4i", 0.3047, 0, 0.2363]], "relaxed_in": "r²SCAN+rVV10", "starting_structure": "a calculated one, made by putting other elements into a structure from the Materials Project or the Crystallography Open Database and relaxing it with the learned potential PET-OMat"}, "values": {"mean_charges_e": {"Rb": 0.83, "K": 0.83, "Ge": 1.42, "S": -1.03}, "charges_of_unlike_sites_e": {"S1": -0.95, "S2": -1.05, "S3": -1.07}, "mean_basin_volumes_Å3": {"Rb": 28.9, "K": 21.6, "Ge": 13.2, "S": 36.0}}, "ground_state": {"method": "r²SCAN+rVV10", "program": "our DFT code", "energy_above_hull_meV_per_atom": 0, "magnetic_order": "none"}, "run_times": {"this_property": ["Our DFT code, r²SCAN+rVV10 single point with Bader charges (12 atoms, 120 k-points): 24 s on 16 vCPUs (Intel Xeon)."]}}